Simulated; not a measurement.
{"formula": "Ba4In3Sn", "space_group": "Pmm2", "property": "orbital make-up of the electronic states", "method": {"name": "r²SCAN, with Löwdin's projections of the states", "program": "our DFT code", "known_error": "In our tests on 61 crystals, our DFT code and VASP agreed within 0.05 eV on a centre and 1 point on a share nine times in ten, but another choice of orbitals often changes a share by 10 to 60% of itself, and typically moves a centre by 0.1 eV, or by 0.3 for an early metal's d and 0.7 for a metal's p."}, "notes": ["Our DFT code projects the states on free atoms' orbitals, made orthogonal by Löwdin's method, and our own script averages over energy, so counts and shares are approximate.", "A shell's centre is the mean energy of the middle 80% of its filled states, over all its element's atoms, and its marks are the means around their 10% and 90% points. Its count includes its share of the bonds, so a formally empty shell has one too.", "Energies are from the Fermi level, and states are counted down to −17 eV. A shell may have gaps between its marks, so its centre is a mean and needn't be a level. Weight in a distant band can pull a mark far out, and the centre too.", "Densities of states are of both spins, and are converged to about 5%, except beside narrow peaks and in dips. Those at the Fermi level are averaged over about 0.1 eV, so beside a steep edge they take in its tail.", "The rest of the states lies in shells that aren't named, such as most elements' outer s, or in no orbital, as between the atoms. Most metals' empty p shells aren't projected on, so their neighbours' counts and shares take in part of that weight.", "The empty d shell of Ba is projected on for the shares, and not for the counts.", "The d shell of Ba is wide enough to take in part of the neighbours' states, so its weight at the Fermi level can be too high.", "These states are calculated without spin–orbit coupling, which would split Ba 5p, In 5p and Sn 5p."], "caution": "The crystal's structure or ground state is in some doubt; see the notes after the results.", "structure": {"cell": {"a": 4.844, "b": 5.203, "c": 13.117}, "sites": [["Ba", "1a", 0, 0, 0], ["Ba", "1b", 0, 0.5, 0.4993], ["Ba", "1c", 0.5, 0, 0.2747], ["Ba", "1d", 0.5, 0.5, 0.7829], ["In", "1a", 0, 0, 0.706], ["In", "1b", 0, 0.5, 0.207], ["In", "1c", 0.5, 0, 0.5734], ["Sn", "1d", 0.5, 0.5, 0.069]], "relaxed_in": "r²SCAN", "starting_structure": "a calculated one from the Alexandria database"}, "values": {"filled_shells": {"Ba 5p": {"electrons_per_atom": 6.0, "centre_eV": -14.15, "lower_mark_eV": -14.4, "upper_mark_eV": -14.0}, "In 5s": {"electrons_per_atom": 1.5, "centre_eV": -5.0, "lower_mark_eV": -6.8, "upper_mark_eV": -2.7}, "In 5p": {"electrons_per_atom": 2.8, "centre_eV": -1.27, "lower_mark_eV": -6.0, "upper_mark_eV": -0.2}, "Sn 5s": {"electrons_per_atom": 1.6, "centre_eV": -6.75, "lower_mark_eV": -7.6, "upper_mark_eV": -4.0}, "Sn 5p": {"electrons_per_atom": 3.7, "centre_eV": -1.36, "lower_mark_eV": -4.2, "upper_mark_eV": -0.5}}, "states_at_the_fermi_level_per_eV_per_atom": 0.62, "mean_states_per_eV_per_atom_in_ranges_from_the_fermi_level": {"−1.5 to 0 eV": 0.84, "−0.3 to 0 eV": 0.7, "0 to 0.3 eV": 0.71, "0 to 1.5 eV": 0.74}, "shares_at_the_fermi_level_percent": {"In 5p": 49, "Ba 5d": 38, "Sn 5p": 5, "In 5s": 1, "the rest": 7}, "states_at_the_fermi_level_per_eV_per_atom_of_its_element": {"Ba 5d": 0.47, "In 5s": 0.018, "In 5p": 0.81, "Sn 5s": 0.004, "Sn 5p": 0.25}}, "ground_state": {"method": "r²SCAN", "program": "our DFT code", "energy_above_hull_meV_per_atom": 49, "magnetic_order": "ferromagnetic", "kind_of_order_is_decided_in_this_method": false}, "notes_on_the_results": {"notes": ["Within 1.5 eV of the Fermi level the density of states, per eV and atom and averaged over about 0.1 eV, is highest (1.11) at −0.45 eV. It stays above half of that from −1.73 to +0.28 eV, which reaches beyond those 1.5 eV. Within 1.5 eV of the Fermi level it is lowest (0.46) at +0.45 eV.", "The remaining notes are on the crystal's structure and ground state.", "The magnetic order is undecided, since no order with opposed spins was tried. DFT often gives a metal weak moments that the real one lacks, so this one's may not be real."]}, "run_times": {"this_property": ["Our DFT code, r²SCAN single point with density of states, 2 runs (8 atoms, 168 k-points, 910-point k-mesh for the density of states, spin-polarised): 2.2 to 2.3 min each on 16 vCPUs (AMD EPYC).", "Of these, the runs added for the analysis of the shells (methods run: r²SCAN) used 35 vCPU-minutes.", "Of these, the runs added for the analysis of the Fermi level (methods run: r²SCAN) used 37 vCPU-minutes.", "A calculation may also rest on runs that weren't added for it."]}}